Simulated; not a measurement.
{"formula": "Li4FeSbO6", "space_group": "C2", "property": "magnetic ground state among collinear orders", "method": {"name": "r²SCAN+U (U = 2.5 eV on Fe)", "program": "dft", "known_error": "On oxides and halides with a U in our tests, it told rightly whether a magnet has a net moment or is an antiferromagnet in 158 of 184, missed measured ordered moments by 0.3 μB on average, and gave an order to 10 of 11 that really have none. Its competing phases and elements may have used any of our builds. Put on one zero, their energies agreed within 0.13 meV per atom in nine of ten, but about one magnetic run in fifty ended in another state."}, "notes": ["The moments are spins alone, and a site's is that within a sphere whose radius is about 0.4 of its atom's shortest bond.", "A label such as O1 counts that element's sites, in the structure's order.", "The values with spin–orbit coupling rest on a further run, with no atom moved and the spins started along c. All the others leave it out.", "In our tests on oxides, the gap in r²SCAN with a U missed measured ones by 0.5 eV on average, and was about as often too wide as too narrow."], "caution": "Some of these results are doubtful; see the notes after them.", "values": {"magnetic_order": "antiferromagnetic", "kind_of_order_is_decided_in_this_method": true, "net_moment_μB_per_formula_unit": 0.0, "site_moments_μB": {"Fe": [4.0, -4.0], "O1": [0.1, -0.1], "O2": [0.1, -0.1], "O3": [0.1, -0.1]}, "with_spin_orbit": {"sizes_of_spin_moments_μB": {"Fe": 4.0}}, "without_it_on_the_same_k_points": {"sizes_of_spin_moments_μB": {"Fe": 4.0}}, "list_of_orders": [{"order": "the ground state's order (spins opposed in 1/3 of the Fe–Fe pairs at 5.15 Å and all at 5.17 Å)", "energy_meV_per_magnetic_atom": -2.1}, {"order": "spins opposed in all of the Fe–Fe pairs at 5.15 Å and none at 5.17 Å", "energy_meV_per_magnetic_atom": -1.6}, {"order": "spins opposed in 2/3 of the Fe–Fe pairs at 5.15 Å and none at 5.17 Å", "energy_meV_per_magnetic_atom": -1.4}, {"order": "spins opposed in 1/3 of the Fe–Fe pairs at 5.15 Å and none at 5.17 Å", "energy_meV_per_magnetic_atom": -1.1}, {"order": "parallel spins", "energy_meV_per_magnetic_atom": 0}]}, "structure": {"cell": {"a": 5.173, "b": 8.922, "c": 5.151, "beta": 109.9}, "sites": [["Li", "2a", 0, 0, 0], ["Li", "2a", 0, 0.3187, 0], ["Li", "2a", 0, 0.6673, 0], ["Li", "2b", 0, 0.1607, 0.5], ["Fe", "2b", 0, 0.829, 0.5], ["Sb", "2b", 0, 0.4942, 0.5], ["O", "4c", 0.2242, 0.6578, 0.7348], ["O", "4c", 0.2407, 0.4865, 0.2714], ["O", "4c", 0.2503, 0.8392, 0.2677]], "relaxed_in": "r²SCAN+U (U = 2.5 eV on Fe)", "starting_structure": "a calculated one from the Open Quantum Materials Database"}, "ground_state": {"method": "r²SCAN+U", "program": "dft", "energy_above_hull_meV_per_atom": 0}, "notes_on_the_results": {"notes": ["By their coarse meshes of k-points, the list's energies can be several meV off.", "Spins are opposed in 1/3 of the Fe–Fe pairs at 5.15 Å and in all at 5.17 Å. The spins form alternating (110) layers, 4.3 Å apart.", "This is the lowest state found from seven collinear starts. The list's distances and energies, per Fe, are from rougher runs with fewer k-points, on the structure relaxed from parallel spins. With the full k-points, and relaxed only where that promised a gain, this state lies 2.1 meV per Fe below parallel spins. Relaxing this order promised next to no gain, so its structure is the one to which the parallel start relaxed. The list leaves out further states, from −1.0 up."]}}